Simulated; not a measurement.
{"formula": "K2SrCr2O8", "space_group": "R-3m", "property": "Seebeck coefficient against doping and temperature", "of": {"carriers": "electrons"}, "method": {"name": "Boltzmann equation at a constant relaxation time, on HSE06's bands with spin–orbit coupling, as our own script fitted them to its levels and r²SCAN's", "program": "The DFT code and BoltzTraP2 26.3.1", "known_error": "In our only tests with gaps over 1 eV in r²SCAN, on three oxides and TiCoSb, whose gaps reach 2.2 eV, it fell short of all 14 measured coefficients, typically by a third."}, "notes": ["BoltzTraP2 interpolated the bands from 63 k-points that symmetry leaves distinct, and misses further points near the edges by about 1 meV.", "Each mass is that of one parabolic band with as many electrons and the same conductivity or Seebeck coefficient.", "The values without an axis are for grains of all orientations side by side.", "While one sign of carrier conducts, the coefficient depends on how the relaxation time changes with energy, and not on its length. The second set of values has scattering in proportion to the density of states, which in doped crystals missed measurements by more, nearly always falling short, and sometimes had the wrong sign.", "Doping only moves the Fermi level in the static crystal's bands, which is crude at 10²¹ per cm³. Phonon drag and polarons are left out, and whether the crystal can be so doped or so heated isn't calculated.", "The remaining notes are on the crystal's structure and ground state.", "In a chromate or an alkali metal's vanadate, the gap in r²SCAN can be too wide, as four were by 15 to 23% in our tests."], "caution": "Some of these results are doubtful; see the notes after them.", "values": {"net_doping_per_cm3": [1e+18, 1e+19, 1e+20, 1e+21], "seebeck_coefficient_microvolt_per_K": {"300 K": [-728, -530, -333, -147], "600 K": [-792, -594, -396, -198], "900 K": [-827, -629, -430, -232]}, "seebeck_coefficient_with_scattering_by_density_of_states_microvolt_per_K": {"300 K": [-666, -468, -272, -96], "600 K": [-751, -552, -355, -161], "900 K": [-794, -596, -397, -200]}, "seebeck_coefficient_by_axis_microvolt_per_K": {"a": {"300 K": [-722, -524, -327, -141], "600 K": [-790, -592, -393, -197], "900 K": [-828, -630, -431, -234]}, "c": {"300 K": [-739, -541, -344, -158], "600 K": [-796, -598, -400, -201], "900 K": [-826, -627, -429, -229]}}, "conductivity_over_relaxation_time_1e18_per_ohm_m_s": {"300 K": [0.0073, 0.073, 0.72, 6.3], "600 K": [0.0047, 0.047, 0.47, 4.2], "900 K": [0.0033, 0.033, 0.32, 3.0]}, "conductivity_over_relaxation_time_by_axis_1e18_per_ohm_m_s": {"a": {"300 K": [0.0073, 0.073, 0.72, 6.2], "600 K": [0.0046, 0.046, 0.45, 4.1], "900 K": [0.0032, 0.032, 0.31, 2.9]}, "c": {"300 K": [0.0072, 0.072, 0.71, 6.6], "600 K": [0.005, 0.05, 0.49, 4.5], "900 K": [0.0035, 0.035, 0.34, 3.2]}}, "fermi_level_above_the_conduction_band_bottom_eV": {"300 K": [-0.16, -0.1, -0.04, 0.04], "600 K": [-0.38, -0.26, -0.14, -0.01], "900 K": [-0.62, -0.44, -0.26, -0.08]}, "conductivity_mass_in_electron_masses": {"300 K": [3.9, 3.9, 3.9, 4.5], "600 K": [6.0, 6.0, 6.0, 6.6], "900 K": [8.6, 8.6, 8.7, 9.4]}, "seebeck_mass_in_electron_masses": {"300 K": [6.1, 6.1, 6.1, 5.9], "600 K": [5.1, 5.1, 5.0, 4.7], "900 K": [4.4, 4.4, 4.4, 4.2]}, "highest_power_factor_over_relaxation_time_1e10_W_per_m_K2_s": {"300 K": 14, "600 K": 17, "900 K": 16}, "doping_at_that_power_factor_per_cm3": {"300 K": 7e+20, "600 K": 1e+21, "900 K": 1e+21}, "seebeck_coefficient_at_that_power_factor_microvolt_per_K": {"300 K": -173, "600 K": -198, "900 K": -232}, "gap_of_these_bands_eV": 4.29}, "structure": {"cell": {"a": 5.641, "c": 21.059}, "sites": [["K", "6c", 0, 0, 0.1986], ["Sr", "3a", 0, 0, 0], ["Cr", "6c", 0, 0, 0.4011], ["O", "6c", 0, 0, 0.3238], ["O", "18h", 0.1591, 0.8409, 0.5735]], "relaxed_in": "r²SCAN", "starting_structure": "a calculated one from the Materials Cloud three-dimensional crystals database, as copied in the data set Massive Atomic Diversity"}, "ground_state": {"method": "r²SCAN", "program": "dft", "energy_above_hull_meV_per_atom": 0, "magnetic_order": "none"}, "notes_on_the_results": {"notes": ["The bands are r²SCAN's, corrected by a fit to HSE06's own levels at 35 k-points. Near the edges the fit misses a point that is left out of it by about 1 meV, on average.", "The bands have a gap of 4.29 eV, against a gap of 3.14 eV in r²SCAN with spin–orbit coupling.", "Within 0.3 eV of their bottom, the conduction bands have minima at the zone-boundary point k = (0.5, 0, 0.5) (3 valleys), at Γ (one valley, 0.17 eV higher) and at the zone-boundary point k = (0, 0, 1.5) (one valley, 0.26 eV higher). Here k is in the reciprocal axes of the conventional cell. Valleys with a barrier of under 15 meV between them count as one.", "The highest power factor is sought among the dopings of 10¹⁷ to 10²¹ per cm³ that give the coefficient the carriers' own sign, and leave the Fermi level within 0.5 eV of the gap. At 600 and 900 K it is still rising at one of those limits."]}, "run_times": {"this_property": ["r²SCAN+SOC single point with band energies, 4 runs (13 atoms, 4×4×4 k-mesh): from 8 s (bands at 5 k-points) to 16 s (bands at 67 k-points) on 16 vCPUs (AMD EPYC), summing to 43 s.", "Gaussian-process model of a hybrid's correction to the bands, 3 runs: 1 to 2 s each on 4 vCPUs (AMD EPYC), summing to 4 s.", "HSE06+SOC single point with band energies, 2 runs (13 atoms, 25 k-points, light settings): 59 s (bands at 12 k-points) and 87 s (bands at 18 k-points) on 16 vCPUs (AMD EPYC).", "BoltzTraP2, band interpolation and Boltzmann transport (13 atoms, 11 bands, 63 irreducible k-points): 5 s on 4 vCPUs (AMD EPYC).", "BoltzTraP2, band interpolation and search for valleys (13 atoms, 11 bands, 63 irreducible k-points): 3 s on 4 vCPUs (AMD EPYC).", "Together these used 51 vCPU-minutes."]}}